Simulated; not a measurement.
{"material": "amorphous In₄₁Sn₃₆Al₂₃ oxide", "nominal_atomic_percent": {"Al": 8.58, "In": 15.3, "O": 62.69, "Sn": 13.43}, "how_its_cells_were_made": "The learned potential PET-MAD-S 1.6 cooled 6 melts of about 100 atoms (starting temperature 3600 to 3800 K) at 79 to 84 K/ps, with its pressure corrected to DFT's, to 45% of their starting temperature, and then to 300 K in a few ps. VASP, in r²SCAN+rVV10 without spin, then relaxed each glass's atoms and volume at 0 K. Springs kept the hot anions from pairing. So fast a quench leaves more disorder than a real glass has, and the composition may really crystallise or unmix.", "cell": "Number 5 of 6. One cell's values scatter about the glass's.", "atoms_in_the_cell": {"Al": 8, "In": 16, "O": 64, "Sn": 14}, "structure": {"method": "A learned potential's quench, last relaxed in r²SCAN+rVV10 by our DFT code.", "cubic_cell_side_angstrom": 10.995, "positions_angstrom": {"Al": [[3.56, 9.96, 0.49], [10.75, 9.45, 9.11], [10.56, 4.55, 5.67], [0.09, 1.39, 9.14], [2.94, 3.56, 2.84], [4.26, 7.18, 10.44], [7.93, 5.39, 6.54], [7.55, 7.02, 1.44]], "In": [[8.77, 4.7, 3.18], [2.62, 0.8, 3.75], [8.06, 1.81, 5.02], [5.17, 5.57, 7.75], [5.53, 10.76, 5.59], [10.37, 10.47, 5.62], [5.93, 4.52, 4.67], [8.39, 10.53, 2.41], [7.35, 8.14, 5.8], [3.67, 2.35, 0.04], [7.51, 7.95, 9.24], [10.0, 4.32, 9.02], [5.06, 10.52, 9.07], [5.43, 2.52, 7.54], [10.86, 1.95, 2.91], [1.56, 4.63, 10.7]], "O": [[1.27, 4.18, 5.94], [9.56, 0.65, 3.98], [9.26, 1.05, 9.42], [2.69, 9.0, 7.16], [3.76, 6.76, 8.67], [1.64, 2.7, 3.68], [5.8, 8.78, 4.65], [9.92, 0.62, 1.26], [6.89, 9.81, 9.79], [4.6, 10.34, 1.86], [7.63, 5.9, 4.83], [8.26, 3.78, 10.22], [9.55, 5.13, 7.08], [0.6, 10.83, 10.05], [0.61, 7.05, 2.08], [4.15, 8.92, 10.17], [7.18, 6.75, 7.46], [8.36, 7.0, 10.85], [6.05, 1.75, 5.71], [2.58, 5.39, 3.19], [10.65, 5.42, 10.73], [1.34, 0.5, 2.19], [4.59, 7.39, 1.36], [10.94, 2.73, 10.42], [7.46, 1.16, 1.1], [9.1, 6.69, 2.3], [5.58, 4.02, 9.08], [2.72, 6.37, 0.06], [5.51, 3.11, 0.75], [7.13, 8.6, 2.06], [3.69, 3.84, 6.95], [6.41, 1.16, 8.71], [2.1, 6.77, 6.0], [0.75, 8.89, 4.66], [9.59, 3.27, 1.9], [9.15, 8.7, 5.02], [6.7, 4.15, 6.65], [10.86, 2.81, 7.85], [2.88, 3.54, 9.55], [3.73, 0.42, 10.5], [8.73, 0.52, 6.55], [6.59, 9.69, 7.08], [4.1, 3.72, 4.23], [1.84, 1.47, 8.43], [4.02, 1.91, 2.51], [7.05, 3.2, 3.48], [0.23, 10.39, 7.6], [10.09, 9.25, 2.43], [4.14, 0.41, 7.34], [4.73, 6.01, 5.69], [6.74, 0.33, 3.58], [3.64, 10.33, 4.77], [3.45, 7.93, 3.55], [1.17, 5.23, 8.49], [1.33, 0.52, 5.47], [9.09, 9.16, 8.41], [0.59, 7.9, 9.04], [6.92, 5.39, 1.62], [2.14, 9.08, 1.09], [2.48, 3.58, 1.18], [9.48, 3.41, 4.82], [10.25, 8.95, 10.87], [5.9, 6.47, 10.09], [10.44, 5.83, 4.45]], "Sn": [[7.97, 10.91, 8.32], [10.38, 7.69, 3.73], [6.02, 1.81, 2.32], [1.94, 7.08, 8.01], [10.27, 7.13, 0.55], [2.63, 8.6, 5.19], [0.39, 10.21, 1.02], [5.24, 8.76, 2.76], [2.61, 7.05, 1.94], [2.96, 5.07, 5.23], [6.48, 4.58, 10.78], [9.07, 2.14, 0.22], [1.87, 3.41, 7.79], [2.15, 10.98, 7.2]]}}, "density": {"method": "The volume that VASP's r²SCAN+rVV10 gave after the learned potential's quench.", "known_error": "It was 4% from the measured density (root mean square) in 45 oxide glasses and dense films.", "g_per_cm3": 5.92}, "thermal_conductivity": {"method": "Calculated by the harmonic theory of Allen and Feldman, in r²SCAN+rVV10 without spin, by our plane-wave PAW DFT code. That relaxed the cell's atoms again at its volume, to 0.003 eV/Å, and found its force constants by perturbation theory, at 500 eV and Γ. They were interpolated to 4×4×4 wavevectors, with the long-ranged forces of the Born charges. A mode's diffusivity sums its couplings to the others by the heat flux, and we gave that sum's delta function a Gaussian's standard deviation of 1.1 meV, which is four spacings of the lower half of the modes. The modes have Bose–Einstein statistics, and the structure is frozen at every temperature. Anharmonicity, the long free paths of sound waves, any electrons' heat and a film's interfaces are left out.", "known_error": "It usually reads low, and it failed its check on films. For about 55 bulk oxide glasses at room temperature, it gave a median 0.8 of the measured value, and 0.65 to 1.1 for eight in ten. About a quarter of those were measured as diffusivities, which we multiplied by our own heat capacities. For 19 oxide and nitride films the median was 0.8 too, but that range was 0.5 to 1.6, and it predicted the changes between one laboratory's films no better than assuming none. In–Zn and In–Ga–Zn oxides read 0.45 to 0.75, and no oxide of Hf or Zr could be checked. Other temperatures are nearly unchecked, and the cold values can be much lower still, as Si₃N₄'s was at 100 K.", "at_300_k_w_per_m_k": 0.734, "along_x_y_and_z_at_300_k_w_per_m_k": [0.755, 0.712, 0.735], "by_temperature_w_per_m_k": {"100 K": 0.401, "150 K": 0.531, "200 K": 0.623, "250 K": 0.688, "300 K": 0.734, "400 K": 0.791, "500 K": 0.823, "600 K": 0.842}}, "dielectric_response": {"method": "Perturbation theory in r²SCAN+rVV10 by our DFT code, on a shifted 2×2×2 mesh, with the ions' part from the harmonic modes at Γ. One soft mode can dominate that part in a cell.", "known_error": "These weren't themselves checked against measurements. In 356 oxide cells both constants were a median 2% above those of a method in VASP, whose static constant erred by about 25% against measured oxides. That one was 1.6 to 1.8 times too high for five of nine films with much La or Zr, and only 0.4 to 0.6 of the four highest measured constants, those of Nb₂O₅, SrTa₂O₆, LaLuO₃ and a bismuth borate.", "electronic_dielectric_constant": 3.94, "static_dielectric_constant": 13.3, "mean_born_charges_e": {"Al": 2.87, "In": 3.23, "O": -2.04, "Sn": 3.97}}, "run_times": ["r²SCAN+rVV10 relaxation, perturbation theory with a field and Allen–Feldman sums in our DFT code (102 atoms): 943 s on 16 vCPUs (Intel Xeon)."]}